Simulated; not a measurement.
{"formula": "Ba3CdNb2O9", "space_group": "P-3m1", "property": "spin–orbit splittings at the band edges", "method": {"name": "r²SCAN with spin–orbit coupling", "program": "dft", "known_error": "In our tests on 11 semiconductors with no atom heavier than tellurium, r²SCAN's split-off energies were typically 5% under the measured ones (in Carrier and Wei, arXiv:cond-mat/0403409), while its gaps are usually too narrow, and its spin splittings have had only one test against measurement (Sakano et al., arXiv:1205.3005)."}, "notes": ["The bands, and so the gap, were made self-consistent with spin–orbit coupling, with no atom moved.", "The crystal has an inversion, which with time reversal keeps every level twofold, so no band's spins are split.", "The remaining notes are on the crystal's structure and ground state.", "In a wide-gap oxide of Ti, V, Nb, Ta, Mo or W, the gap in r²SCAN is typically 0 to 15% below the measured edge of absorption, by our tests."], "caution": "Some of these results are doubtful; see the notes after them.", "values": {"r²SCAN_gap_without_the_coupling_eV": 3.5, "r²SCAN_gap_with_the_coupling_eV": 3.47, "valence_top_at": "A", "conduction_bottom_at": "Γ", "valence_spin_splitting_meV": 0, "valence_spin_splitting_coefficient_α_eV_Å": 0, "conduction_spin_splitting_meV": 0, "conduction_spin_splitting_coefficient_α_eV_Å": 0}, "structure": {"cell": {"a": 5.891, "c": 7.273}, "sites": [["Ba", "1a", 0, 0, 0], ["Ba", "2d", "1/3", "2/3", 0.3323], ["Cd", "1b", 0, 0, 0.5], ["Nb", "2d", "1/3", "2/3", 0.8299], ["O", "3e", 0.5, 0, 0], ["O", "6i", 0.1766, 0.8234, 0.6859]], "relaxed_in": "r²SCAN", "starting_structure": "a calculated one from the Materials Project"}, "ground_state": {"method": "r²SCAN", "program": "dft", "energy_above_hull_meV_per_atom": 0, "magnetic_order": "none"}, "notes_on_the_results": {"notes": ["Without the coupling, the conduction edge at Γ has three levels within 185 meV. With it, the second pair of levels there lies 171 meV higher than the first, and the third 227 meV higher. The closest fit to one threefold level has a split-off energy of 78 meV. That doesn't count as a value, since unrelated levels can fit an energy so far under their spread by chance.", "Without the coupling, the valence edge isn't a threefold level that lies clear of the other bands, so it gets no split-off energy."]}, "run_times": {"this_property": ["r²SCAN+SOC single point with band energies (15 atoms, 4×4×4 k-mesh, with a search for the band edges over many further k-points): 26 s on 16 vCPUs (Intel Xeon)."]}}